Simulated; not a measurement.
{"formula": "Ca4Pt2N", "space_group": "I4/mmm", "property": "orbital make-up of the electronic states", "method": {"name": "r²SCAN, with Löwdin's projections of the states", "program": "our DFT code", "known_error": "In our tests on 61 crystals, our DFT code and VASP agreed within 0.05 eV on a centre and 1 point on a share nine times in ten, but another choice of orbitals often changes a share by 10 to 60% of itself, and typically moves a centre by 0.1 eV, or by 0.3 for an early metal's d and 0.7 for a metal's p."}, "notes": ["Our DFT code projects the states on free atoms' orbitals, made orthogonal by Löwdin's method, and our own script averages over energy, so counts and shares are approximate.", "A shell's centre is the mean energy of the middle 80% of its filled states, over all its element's atoms, and its marks are the means around their 10% and 90% points. Its count includes its share of the bonds, so a formally empty shell has one too.", "What a shell has below the lowest energy that is counted, as in the 2s bands of N, O and F, is left out, so its count can be short.", "Energies are from the Fermi level, and states are counted down to −12 eV. A shell may have gaps between its marks, so its centre is a mean and needn't be a level. Weight in a distant band can pull a mark far out, and the centre too.", "Densities of states are of both spins, and are converged to about 5%, except beside narrow peaks and in dips. Those at the Fermi level are averaged over about 0.1 eV, so beside a steep edge they take in its tail.", "The empty d shell of Ca is projected on for the shares, and not for the counts.", "The d shell of Ca is wide enough to take in part of the neighbours' states, so its weight at the Fermi level can be too high.", "These states are calculated without spin–orbit coupling, which would split Pt 5d."], "caution": "Some of these results are doubtful; see the notes after them.", "structure": {"cell": {"a": 4.666, "c": 14.597}, "sites": [["Ca", "4c", 0, 0.5, 0], ["Ca", "4e", 0, 0, 0.167], ["Pt", "4e", 0, 0, 0.3635], ["N", "2a", 0, 0, 0]], "relaxed_in": "r²SCAN", "starting_structure": "a calculated one from the Alexandria database"}, "values": {"filled_shells": {"Pt 5d": {"electrons_per_atom": 9.6, "centre_eV": -2.58, "lower_mark_eV": -3.0, "upper_mark_eV": -2.1}, "N 2p": {"electrons_per_atom": 4.8, "centre_eV": -2.0, "lower_mark_eV": -3.2, "upper_mark_eV": -1.2}}, "states_at_the_fermi_level_per_eV_per_atom": 0.46, "mean_states_per_eV_per_atom_in_ranges_from_the_fermi_level": {"−1.5 to 0 eV": 0.23, "−0.3 to 0 eV": 0.29, "0 to 0.3 eV": 0.68, "0 to 1.5 eV": 0.53}, "shares_at_the_fermi_level_percent": {"Ca 3d": 40, "N 2p": 7, "Pt 5d": 6, "the rest": 47}, "states_at_the_fermi_level_per_eV_per_atom_of_its_element": {"Ca 3d": 0.32, "Pt 5d": 0.091, "N 2p": 0.22}}, "ground_state": {"method": "r²SCAN", "program": "our DFT code", "energy_above_hull_meV_per_atom": 109, "magnetic_order": "none"}, "notes_on_the_results": {"notes": ["Within 1.5 eV of the Fermi level the density of states, per eV and atom and averaged over about 0.1 eV, is highest (1.31) at the upper end of that range. Within 1.5 eV of the Fermi level it is lowest (0.031) at −0.85 eV.", "The rest of the states lies in shells that aren't named, such as most elements' outer s, or in no orbital, as between the atoms. At the Fermi level it is so large that the named shells are a poor description. Most metals' empty p shells aren't projected on, so their neighbours' counts and shares take in part of that weight."]}, "run_times": {"this_property": ["Our DFT code, r²SCAN single point with density of states, 2 runs (7 atoms, 8×8×8 k-mesh, 15×15×15 k-mesh for the density of states): 13 s each on 16 vCPUs (AMD EPYC).", "Of these, the runs added for the analysis of the shells (methods run: r²SCAN) used 3.5 vCPU-minutes.", "Of these, the runs added for the analysis of the Fermi level (methods run: r²SCAN) used 3.5 vCPU-minutes.", "A calculation may also rest on runs that weren't added for it."]}}